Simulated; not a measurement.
{"formula": "BaTb2S4", "space_group": "Pnma", "property": "point defect", "of": {"defect": "S vacancy", "site": ["S", "4c", 0.4791, 0.25, 0.2827]}, "method": {"name": "DD-RSH-CAM supercell at one k-point, with the atoms held where r²SCAN+rVV10 left them after a search in PBEsol, and corrected for its size", "program": "VASP 6.6.1, with our DFT code for the band gap and the permittivities, and pydefect 0.10.1 for the correction", "known_error": "Seven anion vacancies' levels were 0.2 eV from measured ones on average."}, "notes": ["VASP then ran DD-RSH-CAM on two of the defect's structures and on the perfect cell, with the atoms held. Those are the states that were stable in r²SCAN or might become so, and the hybrid hasn't tested any other charge. The valence-band top is the perfect cell's highest level, moved by r²SCAN's step from its k-point to the true top, and the gap of 3.0 eV is DD-RSH-CAM's by our DFT code. The 4f electrons of Tb are held in the core, so any band edge, level or trapping that they would bring is left out. DD-RSH-CAM's share of exact exchange falls from 100% at short range to 18% at long range, which is the inverse of the crystal's electronic permittivity, and is half way between at 0.4 Å.", "The remaining notes are on the crystal's structure and ground state.", "Tb is calculated as trivalent, with its 4f electrons held in the core, so their moment and levels are left out. Its PAW file is pslibrary's, regenerated with an added f projector that was set by agreement with VASP.", "The gap in r²SCAN+rVV10 is usually too narrow, but the 4f levels that are left out, above all Pr's and Tb's, can really lie inside a wide gap, and make the real one narrower still."], "caution": "Some of these results are doubtful; see the notes after them.", "structure": {"cell": {"a": 12.22, "b": 4.044, "c": 14.525}, "sites": [["Ba", "4c", 0.2432, 0.25, 0.1614], ["Tb", "4c", 0.0697, 0.25, 0.392], ["Tb", "4c", 0.0781, 0.25, 0.8979], ["S", "4c", 0.0808, 0.25, 0.5781], ["S", "4c", 0.2916, 0.25, 0.8345], ["S", "4c", 0.3737, 0.25, 0.5229], ["S", "4c", 0.4791, 0.25, 0.2827]], "relaxed_in": "r²SCAN+rVV10", "starting_structure": "a calculated one from the Materials Project"}, "values": {"stable_charges": null, "transition_levels": null}, "ground_state": {"method": "r²SCAN+rVV10", "program": "our DFT code", "energy_above_hull_meV_per_atom": 0, "magnetic_order_without_4f_moments": "none"}, "notes_on_the_results": {"notes": ["Charges from +2 to 0 were calculated, in a supercell of 84 atoms whose images lie 12.1 Å apart. There, at one mean-value k-point, away from Γ, VASP relaxed seven defect structures with PBEsol, and then, with r²SCAN+rVV10, the best at each charge that the defect held. A relaxation stops, often at its first step in the second functional, once it is predicted to gain under 4 meV more in the first or 8 meV in the second, and that gain is counted. One that runs out of steps may have up to 50 meV left. The size correction (after Kumagai and Oba) uses a static permittivity of 13.7 to 15.5 by axis. Of three sites it is on the one that is lowest at a charge of +2, by 0.27 and 0.62 eV in PBEsol. Its other charges were started only there, and on another site its levels may differ. Of the four sites that S has, only three were calculated.", "Its levels in DD-RSH-CAM aren't settled, since at a charge of +1 a carrier has a wide orbital, which in so small a cell gains up to 0.2 eV too much by exchange with itself.", "Counting from the valence-band top, the study from r²SCAN+rVV10's energies, in HSE06's gap of 2.6 eV, has (+2/+1) shallow, about 0.13 eV from the conduction-band bottom by a hydrogen-like model; (+1/0) shallow, about 0.032 eV from the conduction-band bottom by a hydrogen-like model.", "These further numbers aren't settled. By DD-RSH-CAM's own states, at +2 and +1, (+2/+1) lies 0.33 eV below the conduction-band bottom. The energy of so spread an electron depends on the cell. At its one k-point, the perfect crystal's lowest empty level lies 0.29 eV above the conduction-band bottom, and the electron gains up to 0.25 eV by exchange with itself."]}, "run_times": {"this_property": ["Our DFT code, r²SCAN DFPT permittivity and Born charges with their ground state (28 atoms, 24 k-points, 160-point k-mesh for the field's response in a reduced basis): 13 min on 16 vCPUs (AMD EPYC).", "Our DFT code, RPA@r²SCAN dielectric matrix at one q-point with its ground state (28 atoms, 2 k-points, 2,995 empty bands, 100 eV screening cutoff): 4.3 min on 16 vCPUs (Intel Xeon).", "Our DFT code, DD-RSH-CAM single point (28 atoms, 12 k-points): 2.9 min on 32 vCPUs (Intel Xeon).", "Our DFT code, r²SCAN single point (28 atoms, 12 k-points): 29 s on 4 vCPUs (Intel Xeon).", "Our DFT code, r²SCAN single point (28 atoms, 81 k-points): 12 s on 16 vCPUs (Intel Xeon).", "Our DFT code, r²SCAN single point with band energies (28 atoms, 12 k-points, bands at 45 k-points): 22 s on 16 vCPUs (Intel Xeon).", "Our DFT code, r²SCAN single point with band energies, 2 runs (28 atoms, bands at 4 k-points): 35 s (24 k-points) and 40 s (12 k-points) on 4 vCPUs (Intel Xeon).", "Our DFT code, HSE06 single point (28 atoms, 12 k-points): 2.6 min on 32 vCPUs (Intel Xeon).", "Our DFT code, r²SCAN DFPT Γ-point phonons, permittivity and Born charges with their ground state (28 atoms, 24 k-points, 160-point k-mesh for the field's response in a reduced basis): 34 min on 16 vCPUs (Intel Xeon).", "pydefect, finite-size charge corrections, 8 runs: 2 to 3 s each on 4 vCPUs, summing to 18 s.", "Its runs, timed or not, include those on the perfect crystal, and the semilocal search for the defect's structures."]}}